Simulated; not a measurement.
{"subject": "Segregation of N to the coincidence interface of Cu(001) with TiN(001)", "series": ["Guests at the coincidence interface of Cu(001) with TiN(001), in which the guest changes", "N at the interfaces of Cu (fcc), in which the other material or the faces that meet changes"], "method": "Plane-wave PAW r²SCAN, at a cutoff of 510 eV, with no spin–orbit coupling, zero-point energy or entropy. The periodic cell has 177 sites and one guest for every 0.83 nm² of the interface, 9.1 Å from its images. Its size is fixed, and its second interface, whose atoms are held, is 15.0 Å away across the Cu. The learned potential PET-MAD proposed forms at the interface from 76 starts. r²SCAN relaxed 8 of those forms, mostly the likeliest to be lowest. The perfect crystal, in a cell of 108 sites, was searched likewise. The starts had the guest both on sites and in holes, and an atom that it replaces goes to the perfect crystal. A guest beside a vacancy wasn't tried, and a large one may lie lower there. Nor was it tried on the sites of the TiN or inside that, where it may lie lower. Relaxations ran to 0.015 eV/Å, looser than the program's default, on 5 k-points with a Gaussian smearing of 0.25 eV. Each energy is a single point on 30 k-points, at a smearing of 0.15 eV, with a search for lower electronic states, extrapolated to no smearing. In those the program solves a few k-points and interpolates to the rest, which isn't its default, and the search's trials take a coarser mesh. The other cells' meshes are about as dense. The other methods are such single points on r²SCAN's lowest structures, scaled to their own volume of Cu: PBEsol (480 eV, lengths × 0.9964) and RPBE (480 eV, lengths × 1.0269). Neighbours are an element's atoms up to 1.25 times as far as its nearest. A segregation energy is a form's energy less that of the guest's lowest form in the perfect crystal, so a negative one means that the interface binds it. Whether the guest would dissolve or precipitate isn't tested.", "known_errors": "In our tests on 6 cases at interfaces, twice the area moved the lowest segregation energy by 0.04 eV on average (8% of the mean size, and at most 0.11 eV), and the change in the work of separation by 0.07 eV on average (8% of the mean size, and at most 0.18 eV). Harder searches on other potentials found a form over 0.05 eV lower, in the bulk or at the interface, in none of 20 random cases, and on the faces in 4 of 20. None of those tests had a compound wire or SiO2. ", "lab_check": "Too few measurements could be compared to pass or fail our segregation energies at interfaces. Against the only one, a loosely measured enthalpy at Al's interface with Al₂O₃, r²SCAN bound the guest too weakly, by 57% of the measured size.", "clean_interface": {"method": "r²SCAN", "surface_cells_of_wire_and_partner": [13, 9], "angle_between_their_shortest_lattice_vectors_deg": 33.7, "wire_strain_percent": 0, "partner_principal_strains_percent": [1.5, 1.5], "wire_thickness_A": 15.0, "partner_thickness_A": 8.6, "wire_atoms_in_a_full_layer": 13, "wire_atoms_added_at_the_interface": 1, "wires_outer_layers": [{"atoms": 14, "spacing_from_the_partners_first_layer_A": 2.32}], "pairs_across_the_interface": {"Cu-N": {"shortest_A": 1.99, "within_2.44_A": {"pairs_per_nm2": 7.2, "mean_A": 2.01}}, "Cu-Ti": {"shortest_A": 2.67, "within_3.5_A": {"pairs_per_nm2": 45.7, "mean_A": 2.96}}}, "work_of_separation_J_m2": 1.44, "parted_face": "The faces keep the interface's own arrangement or number of atoms, so they aren't both perfect.", "work_of_adhesion_against_a_perfect_face_J_m2": 1.32, "work_of_parting_one_layer_within_the_wire_J_m2": 2.85, "found_by": "learned potentials' searches over translations and the number of the wire's atoms, with the lowest forms relaxed in r²SCAN. The orientation and termination were chosen, and the interface was kept sharp."}, "in_the_perfect_crystal": [{"form": "interstitial", "r²SCAN": {"nearest_site_of_the_clean_cell_A": 1.79, "guest_to_neighbours_A": {"Cu": [1.91, 1.91, 1.91, 1.91, 1.91, 1.91]}, "guest_Voronoi_volume_A3": 7.0, "largest_move_of_the_host_A": 0.13, "guest_Bader_charge_e": -1.26}}, {"form": "off its site, with one Cu site left empty 1.6 Å away", "r²SCAN": {"site_without_the_guest": {"neighbours": "12 Cu at a mean 2.53 Å", "Voronoi_volume_A3": 11.4}, "guest_off_that_site_A": 1.63, "guest_to_neighbours_A": {"Cu": [1.88, 1.89, 1.89, 1.89, 1.98]}, "guest_Voronoi_volume_A3": 9.6, "largest_move_of_the_host_A": 0.1, "guest_Bader_charge_e": -1.16, "above_the_lowest_eV": 0.8}}], "at_the_interface": [{"form": "off its site, 1.0 Å from the plane, with one Cu site left empty 2.0 Å away", "such_places_per_nm2": 2.41, "r²SCAN": {"site_without_the_guest": {"neighbours": "1 N at a mean 1.99 Å, 7 Cu at a mean 2.53 Å and 4 Ti at a mean 2.93 Å", "Voronoi_volume_A3": 12.0}, "guest_off_that_site_A": 2.02, "guest_to_neighbours_A": {"Ti": [1.9], "Cu": [1.97, 1.98, 2.0, 2.02, 2.12]}, "guest_Voronoi_volume_A3": 8.1, "largest_move_of_the_host_A": 1.38, "guest_Bader_charge_e": -1.39, "segregation_energy_eV": -1.88}}, {"form": "interstitial, 1.0 Å from the plane", "such_places_per_nm2": 2.41, "r²SCAN": {"nearest_site_of_the_clean_cell_A": 1.67, "guest_to_neighbours_A": {"Ti": [1.91], "Cu": [2.02, 2.06, 2.1, 2.18, 2.2, 2.23]}, "guest_Voronoi_volume_A3": 8.5, "largest_move_of_the_host_A": 0.38, "guest_Bader_charge_e": -1.36, "segregation_energy_eV": -1.8}}, {"form": "interstitial, 0.9 Å from the plane", "such_places_per_nm2": 2.41, "r²SCAN": {"nearest_site_of_the_clean_cell_A": 1.39, "guest_to_neighbours_A": {"Cu": [1.89, 1.99, 2.0, 2.05, 2.28], "Ti": [1.92]}, "guest_Voronoi_volume_A3": 8.3, "largest_move_of_the_host_A": 0.51, "guest_Bader_charge_e": -1.33, "segregation_energy_eV": -1.54}}, {"form": "in place of Cu, 1.1 Å from the plane", "such_places_per_nm2": 2.41, "r²SCAN": {"site_without_the_guest": {"neighbours": "9 Cu at a mean 2.54 Å, 1 Ti at a mean 2.67 Å and 4 N at a mean 3.41 Å", "Voronoi_volume_A3": 12.7}, "guest_off_that_site_A": 1.2, "guest_to_neighbours_A": {"Ti": [1.85], "Cu": [2.0, 2.01, 2.05, 2.12]}, "guest_Voronoi_volume_A3": 10.1, "largest_move_of_the_host_A": 0.43, "guest_Bader_charge_e": -1.31, "segregation_energy_eV": -1.47}}, {"form": "interstitial, 0.9 Å from the plane", "such_places_per_nm2": 2.41, "r²SCAN": {"nearest_site_of_the_clean_cell_A": 1.25, "guest_to_neighbours_A": {"Ti": [1.91], "Cu": [2.03, 2.04, 2.04, 2.05, 2.13]}, "guest_Voronoi_volume_A3": 8.6, "largest_move_of_the_host_A": 1.13, "guest_Bader_charge_e": -1.35, "segregation_energy_eV": -1.43}}, {"form": "in place of Cu, 1.6 Å from the plane", "such_places_per_nm2": 2.41, "r²SCAN": {"site_without_the_guest": {"neighbours": "9 Cu at a mean 2.48 Å and 1 Ti at a mean 2.69 Å", "Voronoi_volume_A3": 11.8}, "guest_off_that_site_A": 0.53, "guest_to_neighbours_A": {"Ti": [1.89], "Cu": [2.11, 2.12, 2.18, 2.19, 2.21]}, "guest_Voronoi_volume_A3": 9.5, "largest_move_of_the_host_A": 0.55, "guest_Bader_charge_e": -1.3, "segregation_energy_eV": -1.25}}, {"form": "off its site, 0.9 Å from the plane, with one Cu site (the roomiest) left empty 1.7 Å away", "such_places_per_nm2": 2.41, "r²SCAN": {"site_without_the_guest": {"neighbours": "13 Cu at a mean 2.70 Å", "Voronoi_volume_A3": 13.3}, "guest_off_that_site_A": 1.71, "guest_to_neighbours_A": {"Ti": [1.89], "Cu": [1.98, 2.09, 2.12, 2.14, 2.22]}, "guest_Voronoi_volume_A3": 10.4, "largest_move_of_the_host_A": 0.35, "guest_Bader_charge_e": -1.3, "segregation_energy_eV": -0.88}}, {"form": "in place of Cu, 3.8 Å from the plane (the tightest site)", "such_places_per_nm2": 2.41, "r²SCAN": {"site_without_the_guest": {"neighbours": "11 Cu at a mean 2.51 Å", "Voronoi_volume_A3": 11.5}, "guest_off_that_site_A": 0.81, "guest_to_neighbours_A": {"Cu": [1.95, 1.96, 1.98, 2.03, 2.13, 2.21]}, "guest_Voronoi_volume_A3": 8.8, "largest_move_of_the_host_A": 1.15, "guest_Bader_charge_e": -1.17, "segregation_energy_eV": 0.05}}], "lowest_form": {"segregation_energy_eV": {"r²SCAN": -1.88, "RPBE": -1.55}, "agreement": "The methods agree on the sign. In r²SCAN and RPBE the interface binds the guest. They span 0.33 eV, or 18% of the largest."}, "cohesion": {"method": "The cell is parted between its two materials by 13 Å of vacuum, with a dipole correction, and relaxed. The change in the work of separation is the guest's energy on the faces less that in its lowest form at the interface (Rice and Wang's measure), so a positive one strengthens it and a negative one embrittles it. This is ideal brittle parting, with no plasticity, and it matters only as far as the guest gathers there. r²SCAN relaxed 3 of the potential's forms on the faces. The two materials stay joined at the cell's second interface.", "lab_check": "This sort missed its lab check, of the sign of a guest's effect on adhesion. With the guest in the lowest form that counted on either face, r²SCAN (in some cases r²SCAN+rVV10) had the right sign in 12 of 13 cases where it lowers a measured adhesion, and in 6 of 11 where it raises one (3 of 11 before we found values on oxides' faces unsound, and stopped counting them). With the guest kept on the wire's face those were 9 of 13 and 9 of 11. Most of the measurements are loose, and a bare face can be far more reactive than a real one.", "with_the_guest_on_the_face_of_the_wire": {"form": "1.1 Å beneath the outermost plane of the face of Cu, though open to the vacuum, with one Cu site left empty 2.8 Å away", "r²SCAN": {"site_without_the_guest": {"neighbours": "4 Cu at a mean 2.39 Å"}, "guest_off_that_site_A": 2.77, "guest_to_neighbours_A": {"Cu": [1.9, 1.9, 1.9, 1.9, 2.17]}, "largest_move_of_the_host_A": 0.11, "guest_Bader_charge_e": -1.19, "change_in_work_function_eV": 0.29, "segregation_energy_eV": -2.36}, "change_in_work_of_separation_eV_per_guest": {"r²SCAN": -0.48, "RPBE": -0.43}, "at_this_coverage": {"r²SCAN": {"J_m2": -0.09, "percent_of_the_clean_work": -6.4}}, "agreement": "The methods agree on the sign. In r²SCAN and RPBE it lowers the work of separation of the interface. They span 0.05 eV, or 10% of the largest."}, "with_the_guest_on_the_face_of_the_other_material": {"form": "added, 1.1 Å beyond the outermost plane of the face of TiN", "r²SCAN": {"guest_to_neighbours_A": {"N": [1.4]}, "largest_move_of_the_host_A": 0.14, "guest_Bader_charge_e": -0.81, "change_in_work_function_eV": 0.46, "segregation_energy_eV": -1.04}, "change_in_work_of_separation_eV_per_guest": {"r²SCAN": 0.84, "RPBE": 0.3}, "at_this_coverage": {"r²SCAN": {"J_m2": 0.16, "percent_of_the_clean_work": 11.2}}, "agreement": "The methods agree on the sign. In r²SCAN and RPBE it raises the work of this parting, which isn't the easiest. They span 0.54 eV, or 64% of the largest."}}, "structure": {"about": "The lowest form at the interface, relaxed in r²SCAN, in Å, from the guest outwards. The interface is normal to z.", "cell": [[-7.585, 5.057, 0.0], [-5.057, -7.585, 0.0], [3.792, -2.528, 23.66]], "atoms": "N 0.00 0.00 0.00; Ti 0.02 0.18 1.89; Cu -1.46 1.27 -0.38; Cu 1.43 1.33 -0.34; Cu -1.26 -1.49 -0.42; Cu 1.41 -1.39 -0.39; Cu 0.03 -0.07 -2.12; N 0.46 -1.92 2.18; N -2.07 -0.23 2.19; N 2.14 0.62 2.15; N -0.38 2.30 2.17; Cu 0.05 2.48 -2.15; Cu -2.55 -0.07 -2.16; Cu 2.60 -0.12 -2.17; Cu -0.01 -2.64 -2.20; Ti -1.71 -2.31 2.17; Ti 2.55 -1.50 2.15; Ti -2.46 1.91 2.15; Ti 1.72 2.71 2.16; Cu -1.19 3.76 -0.45; Cu -3.74 -1.29 -0.43; Cu 1.29 3.82 -0.34; Cu 1.16 -3.85 -0.51; Cu 3.88 1.12 -0.52; Cu -2.55 2.45 -2.13; Cu 2.58 2.48 -2.13; Cu 3.95 -1.33 -0.24; N 0.04 0.21 4.20; Cu -4.02 1.24 -0.08; Cu -2.49 -2.64 -2.14; Cu 2.58 -2.62 -2.13; Cu -1.28 -4.06 -0.03; Cu -1.24 1.17 -3.91; Cu 1.30 1.16 -3.92; Cu -1.24 -1.35 -3.93; Cu 1.29 -1.37 -3.92; Ti 0.86 -3.99 2.11; Ti 0.44 -1.87 4.22; Ti -2.05 -0.20 4.22; Ti -4.18 -0.63 2.13; Ti 2.12 0.62 4.21; Ti -0.38 2.29 4.22; Ti 4.25 1.01 2.10; Ti -0.75 4.41 2.12; N -1.24 -4.42 2.07; N -1.66 -2.32 4.20; N 2.57 -1.48 4.16; N -3.75 -2.76 2.14; N 3.01 -3.60 2.07; N 4.65 -1.08 2.09; N -2.49 1.90 4.17; N 1.73 2.74 4.19; Cu 0.02 5.02 -2.14; Cu -5.05 -0.08 -2.11; Cu -1.23 3.69 -3.94; Cu 1.29 3.70 -3.94; Cu -3.78 1.16 -3.94; Cu 0.03 -5.16 -2.17; Cu 3.82 1.16 -3.95; Cu -3.77 -1.37 -3.94; Cu 1.30 -3.90 -3.94; Cu -1.24 -3.91 -3.96; Cu 0.03 -0.11 -5.72; N 0.87 -4.01 4.15; N -4.18 -0.63 4.18; Cu -2.46 4.97 -2.17; N 4.25 1.05 4.14; N -0.80 4.42 4.18; Cu 0.03 2.41 -5.72; Ti -1.22 -4.44 4.20; Cu -2.50 -0.12 -5.73; Cu 2.55 -0.12 -5.73; Ti 2.98 -3.60 4.20; Ti -3.77 -2.73 4.24; Cu 0.03 -2.64 -5.72; Ti 0.04 0.22 6.32; Ti 4.68 -1.04 4.20; Cu -6.26 -1.26 -0.04; Cu -3.76 3.69 -3.95; N 1.30 -6.14 2.06; N 0.45 -1.89 6.34; N -2.07 -0.20 6.35; Cu -2.50 2.40 -5.73; Cu 2.55 2.40 -5.73; N 2.15 0.64 6.33; N -0.38 2.33 6.35; Cu -2.50 -2.64 -5.73; Ti -1.65 -2.31 6.31; Ti 2.56 -1.47 6.28; Ti -2.49 1.90 6.29; Ti 1.72 2.75 6.31; Cu -1.23 6.23 -3.95; Ti 0.88 -4.00 6.28; Ti 1.30 -6.12 4.20; Cu 0.03 4.93 -5.74; Ti -4.19 -0.63 6.31; Cu -5.02 -0.12 -5.74; Ti 4.26 1.06 6.28; Cu -1.23 1.13 -7.52; Cu 1.29 1.13 -7.52; Cu 0.03 -5.17 -5.74; Cu -1.23 -1.39 -7.52; Cu 1.29 -1.40 -7.52; Ti -0.80 4.44 6.31; N -1.23 -4.42 6.33; N 2.98 -3.57 6.32; N -3.76 -2.73 6.37; N 4.67 -1.05 6.33; Cu -2.49 4.94 -5.73; Cu -5.03 2.42 -5.73; N 0.03 0.22 8.37; Cu -1.24 3.65 -7.52; Cu 1.30 3.66 -7.52; Cu -3.76 1.13 -7.52; Cu 3.82 1.12 -7.51; Cu -3.76 -1.40 -7.52; Cu -1.24 -3.93 -7.51; Ti 0.46 -1.84 8.37; Ti -2.07 -0.15 8.37; Ti 2.19 0.64 8.37; Ti -0.39 2.29 8.37; N 2.56 -1.46 8.33; N 1.30 -6.10 6.32; N -1.63 -2.32 8.45; N 1.70 2.73 8.45; Cu -3.76 3.66 -7.52; N 0.89 -3.99 8.37; Cu 0.03 -0.15 -9.32; N 4.24 1.07 8.37; Ti -1.19 -4.42 8.37; Ti 2.94 -3.56 8.37; Ti -3.76 -2.72 8.41; Cu 0.03 2.38 -9.32; Ti 4.66 -1.07 8.37; Cu -2.49 -0.16 -9.31; Cu 2.55 -0.16 -9.31; Cu 0.02 -2.69 -9.30; Cu -1.23 6.18 -7.52; Cu -6.29 1.14 -7.51; Cu 2.56 2.36 -9.30; Cu -2.50 2.37 -9.31; Cu -2.50 -2.67 -9.31; N 5.09 -3.14 8.37; Ti 1.26 -6.08 8.37; Cu 0.03 4.89 -9.31; Cu -5.03 -0.14 -9.30; N 3.42 -5.65 8.45; Cu -2.49 4.91 -9.30; N 6.75 -0.59 8.45; Cu -5.01 2.38 -9.31; Cu 1.27 -0.19 10.81; Cu 1.39 2.42 10.55; Cu -1.31 -2.63 10.55; Cu -1.25 -0.16 10.89; Cu -1.21 2.30 10.89; Cu -1.23 1.09 -11.10; Cu 1.29 -2.75 10.82; Cu 1.27 -1.46 -11.09; Cu 1.31 1.11 -11.13; Cu -1.21 -1.45 -11.13; Cu 3.83 -0.17 10.82; Cu 1.32 3.59 -11.08; Cu -1.26 3.63 -11.13; Cu 3.86 2.35 10.89; Cu -3.77 1.07 -11.12; Cu 3.85 -2.73 10.81; Cu -3.78 -1.41 -11.09; Cu -1.26 -3.97 -11.09; Cu -3.76 -2.72 10.99; Cu -7.55 -0.15 -9.31; Cu 1.26 -5.26 10.89; Cu -3.72 3.64 -11.09; Cu 6.44 -0.28 10.55; Cu 3.74 -5.33 10.55; Cu -1.20 6.15 -11.09; Cu -6.29 1.12 -11.09; Cu -3.76 6.12 -11.09"}, "notes_on_the_results": {"doubts": ["In PBEsol, at the interface, there's no value. Another form or spin state lies over 0.05 eV below r²SCAN's lowest there, in that method."]}, "run_times": ["relaxations with the learned potential PET-MAD, which propose the guest's sites, 4 runs (108 to 177 atoms): 190 to 589 s each on 16 vCPUs (AMD EPYC, Intel Xeon).", "r²SCAN relaxation, 3 runs (108 to 109 atoms): 95 to 154 s each on 8 vCPUs (AMD EPYC).", "r²SCAN single point, with a search for lower electronic states, in the DFT code, 2 runs (108 to 177 atoms): 36 to 73 s each on one H200.", "r²SCAN single point, with a search for lower electronic states, in the DFT code, 3 runs (108 to 177 atoms): 411 to 1,613 s each on 16 vCPUs (AMD EPYC).", "PBEsol stresses of the perfect crystal, for its lattice, in the DFT code (1 atoms): 4 s on 16 vCPUs (AMD EPYC).", "PBEsol single point, with a search for lower electronic states, in the DFT code, 4 runs (108 to 177 atoms): 22 to 48 s each on one H200.", "RPBE stresses of the perfect crystal, for its lattice, in the DFT code (1 atoms): 5 s on 16 vCPUs (AMD EPYC).", "RPBE single point, with a search for lower electronic states, in the DFT code, 3 runs (109 to 177 atoms): 30 to 46 s each on one H200.", "RPBE single point, with a search for lower electronic states, in the DFT code, 3 runs (108 to 178 atoms): 30 to 54 s each on one H100.", "r²SCAN relaxation, 18 runs (177 to 178 atoms): 259 to 2,175 s each on 16 vCPUs (AMD EPYC, AMD EPYC 9755, Intel Xeon).", "r²SCAN single point, with a search for lower electronic states, in the DFT code, 10 runs (177 to 178 atoms): 82 to 101 s each on one H100.", "PBEsol single point, with a search for lower electronic states, in the DFT code, 2 runs (177 to 178 atoms): 1,122 to 1,495 s each on 16 vCPUs (Intel Xeon).", "RPBE single point, with a search for lower electronic states, in the DFT code (177 atoms): 750 s on 16 vCPUs (AMD EPYC).", "r²SCAN relaxation (177 atoms): 19 s on one H200.", "PBEsol single point, with a search for lower electronic states, in the DFT code (177 atoms): 46 s on one H100."]}